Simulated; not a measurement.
{"formula": "BaSrPdF6", "space_group": "Aea2", "property": "electric field gradients and quadrupole couplings", "method": {"name": "r²SCAN", "program": "dft", "known_error": "In our tests on 74 crystals, 83 quadrupole couplings of various elements lay typically 10% from the measured ones, and within 25% four times in five, though small ones can be far off."}, "notes": ["The gradients are for atoms at rest. Vzz is the tensor's principal value of largest size. A coupling is the size of eQVzz/h, for the isotope's tabulated quadrupole moment Q (Stone, IAEA, INDC(NDS)-0833, 2021). A site's number counts its element's sites in the structure's order.", "The remaining notes are on the crystal's structure and ground state.", "In our tests on compounds of Rh, Ir, Pd, Pt or Au with oxygen or a halogen, the gap in r²SCAN was typically 30 to 50% narrower than HSE06's, which may itself be too wide."], "structure": {"cell": {"a": 5.979, "b": 5.985, "c": 16.951}, "sites": [["Ba", "4a", 0, 0, 0], ["Sr", "4a", 0, 0, 0.3238], ["Pd", "4a", 0, 0, 0.6678], ["F", "8b", 0.1621, 0.1617, 0.5837], ["F", "8b", 0.165, 0.1646, 0.751], ["F", "8b", 0.2479, 0.2572, 0.4066]], "relaxed_in": "r²SCAN", "starting_structure": "a calculated one from the Materials Project"}, "values": {"sites": {"Ba": {"Vzz_1e21_V_per_m2": 1.67, "asymmetry": 0.23, "Vzz_axis": "at 89° to its shortest bond (to F)", "isotope": "137Ba", "quadrupole_coupling_size_MHz": 9.54, "highest_NQR_line_MHz": 4.81}, "Sr": {"Vzz_1e21_V_per_m2": 4.12, "asymmetry": 0.24, "isotope": "87Sr", "quadrupole_coupling_size_MHz": 30.4, "highest_NQR_line_MHz": 5.05}, "Pd": {"Vzz_1e21_V_per_m2": null}, "F1": {"Vzz_1e21_V_per_m2": 13.4, "asymmetry": 0.09}, "F2": {"Vzz_1e21_V_per_m2": 13.0, "asymmetry": 0.26}, "F3": {"Vzz_1e21_V_per_m2": -1.22, "asymmetry": 0.66}}}, "ground_state": {"method": "r²SCAN", "program": "dft", "energy_above_hull_meV_per_atom": 14, "magnetic_order": "none"}, "notes_on_the_results": {"notes": ["In 10²¹ V/m², Vzz comes out as −31.3 (asymmetry 0.04) at Pd. That isn't given as a value, since it's what is left of large parts that cancel, on which our codes have disagreed."]}, "run_times": {"this_property": ["r²SCAN single point with electric field gradients (18 atoms, 160 k-points): 36 s on 4 vCPUs (AMD EPYC)."]}}